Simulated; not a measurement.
{"formula": "NaIrAs", "space_group": "P4/nmm", "property": "Bader charges", "method": {"name": "r²SCAN, with Bader's analysis of the density", "program": "our DFT code", "known_error": "In our tests on over 100 crystals, our DFT code's and VASP's mean charges of an element differed by 0.01 e in the median, and by about 0.3 e at most, in perchlorates, where our DFT code's match a calculation with all the electrons."}, "notes": ["A Bader charge is not an oxidation state: in a salt it's usually smaller, and in an alloy it also counts how the atoms share the space.", "Our own script averages the atoms' charges, and gives any maximum of the density on a bond between two like atoms of a non-metal or metalloid to those atoms.", "Electrons between the atoms, as in an electride, count as an atom's unless the density has a maximum there.", "The values leave out spin–orbit coupling."], "values": {"mean_charges_e": {"Na": 0.82, "Ir": -0.47, "As": -0.34}, "mean_basin_volumes_Å3": {"Na": 9.6, "Ir": 20.1, "As": 27.5}}, "structure": {"origin_choice": 2, "cell": {"a": 4.053, "c": 6.973}, "sites": [["Na", "2c", 0.25, 0.25, 0.3439], ["Ir", "2a", 0.75, 0.25, 0], ["As", "2c", 0.25, 0.25, 0.7943]], "relaxed_in": "r²SCAN", "starting_structure": "a calculated one from the Alexandria database"}, "ground_state": {"method": "r²SCAN", "program": "our DFT code", "energy_above_hull_meV_per_atom": 20, "magnetic_order": "none"}, "run_times": {"this_property": ["Our DFT code, r²SCAN single point with Bader charges (6 atoms, 720 k-points): 22 s on 4 vCPUs (Intel Xeon)."]}}